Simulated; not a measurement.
{"property": "capture of carriers at a defect's level", "host": "bixbyite Y₂O₃", "formula": "Y2O3", "space_group": "Ia-3", "defect": "Sb on a site of Y", "symbol": "Sb_Y", "level": "(-1/-2)", "lies_on": "site 2 of Y's 2 kinds (6 O at a mean 2.28 Å in the crystal)", "series": ["Capture at the levels of Sb_Y in bixbyite Y₂O₃", "Capture at the (-1/-2) level of Sb_Y in bixbyite Y₂O₃, alone and with a neighbouring defect", "Capture at the (-1/-2) level of defects on a site of Y in bixbyite Y₂O₃", "Capture at the (-1/-2) level of Sb on a cation's site, in several hosts"], "method": "Every value is calculated by DFT, and not measured, in our plane-wave PAW DFT code. Each is under its method's name: the screened hybrid HSE06; DD-r²SCAN, which is r²SCAN with a share of 1/ε∞ = 0.267 of unscreened exact exchange; the middle-range hybrid HISS; or plain r²SCAN, whose gap is too narrow. The cell has 160 sites, on r²SCAN's lattice, with one mean-value k-point and smooth cutoffs centred on 510 eV (HSE06 and HISS) and 540 eV (DD-r²SCAN and r²SCAN). Each charge's start came from a search of many sites, shapes and spins in r²SCAN and HSE06. HSE06 relaxed those starts. To find two states that a downhill path joins, one charge's structure is then given the other charge and relaxed. Each method relaxed both states at those spins, and followed each along the line through the minima, with closed shells kept unpolarised. Lower electronic states were searched for at both minima's structures, and not at the other points. The points take a looser SCF tolerance than the default, which moved a test's energy by under 0.2 meV. Where the carrier leaves its orbital on the defect, the difference of the two curves is extended as a straight line. Levels have Kumagai and Oba's correction (Phys. Rev. B 89, 195205), and count from that method's own band edges. The ions beyond the cell are added, as a second vibration that a point charge displaces, to the relaxation energies, Huang–Rhys factors, light, barriers and cross-sections. Cross-sections follow Alkauskas, Yan and Van de Walle (Phys. Rev. B 90, 075202), on each method's anharmonic curves. All take HSE06's electron–phonon coupling with the bands within 26 meV of the edge, uncorrected for the cell's charge, and a point charge's Sommerfeld factor at HSE06's harmonic mean mass. That analysis is by our own code. There is no spin–orbit coupling, dispersion term, vibrational entropy or narrowing of the gap by vibrations.", "lab_check": {"result": "This kind missed most of the marks that were set before it was compared with measurements. Only its levels passed. The figures are HSE06's, mostly for Si, Ge and GaN, and no gate oxide or silicon nitride was checked.", "levels": "Passed in HSE06 and DD-r²SCAN, and missed in the other two. 55 of 57 were found, and missed by 0.13 eV on average (10% of the gap), and by up to 0.67. DD-r²SCAN's missed by 0.13, HISS's by 0.18 and r²SCAN's by 0.28. Differences within a host missed by 0.14 eV, which is 90% of their mean size, though those over 0.2 eV had the right sign in 93% of pairs. The only three in oxides (Ga₂O₃ and ZnO) were all about 0.4 eV too shallow (34 to 71% of their depth). HSE06's gaps of GaN and AlN are 8% too narrow, and the other hybrids' 5 to 16% too wide. Oxides' gaps may be further off.", "relaxation_energies": "Missed. 20 were too large by 0.17 eV on average (53% of the measured mean), as an offset and not a factor, and the other hybrids' were larger still. In GaN about 0.07 eV of that comes from how the measured ones are defined. Changes within a host were good to 28%, and those over 0.1 eV had the right sign in 96% of pairs. Ten phonon energies were 37% too low, largely as they leave out the ions beyond the cell.", "light": "Missed. All 16 energies were too low, by 0.45 eV on average (17%; DD-r²SCAN's missed by 12% and HISS's by 11%) and by up to 1.3 in ZnO, though changes over 0.2 eV within a host all had the right sign. Ten widths in GaN were within 11% on average, but their order was unreliable.", "cross_sections": "Missed badly. 30 of 44 got a value. The 16 that release under three times their relaxation energy were off by a median factor of 10, and by up to 10⁵. The other 14 were off by a median factor of about 6,000, and by up to 10¹⁰ or more, nearly all too low, as were all 7 at attractive centres.", "barriers": "Missed. The cross-sections' own had a value for only 11, which missed by 0.02 eV on average, or as much as their size. Of the 16 classical barriers on the curves, 8 were under 0.1 eV, and the rest were 0.12 to 2.3 eV. So a high barrier or a small cross-section here doesn't show that the real capture is slow."}, "known_error": "A random sample, of 69 levels of 25 defects, was repeated in HSE06 in a cell about twice as large, at one k-point. In gaps over 2 eV the levels moved by 0.3% of the gap on average, the relaxation energies by 1.5% of their mean and the barriers by 5% of theirs. In narrower gaps those were 1.3%, 7% and 27%, the last mostly in a few cases. Cross-sections typically moved under twofold, but at worst by over 10⁵ (in Ge). By the later, fuller set of those repeats, about one in nine distances between the minima, and one in seven Huang–Rhys factors, moved by 10% or more. Searching 26 crossings in all coordinates changed their barriers by about 20% of their mean, and lowered 5 by over 0.1 eV. In a small cell, VASP's HSE06 repeated 172 sums of the two relaxation energies to 0.3% of their mean in the wider gaps, and to 0.5% in the narrower. In one more it ended in another electronic state, and was 55% higher. A barrier that rests on an extended curve is rough. Searching 47 defects again, with three times the random moves, found a state that was over 0.1 eV lower at 5 of their 154 stable charges (3%), all in oxides.", "definitions": "Q is the mass-weighted distance along the straight line from the higher charge's minimum (x = 0) to the lower's (x = 1). A charge's relaxation energy is its energy at the other's structure above its own minimum. Its phonon energy is from the cell's curvature along Q about that minimum, and its Huang–Rhys factor counts the phonons in its relaxation. A barrier on the curves is the least classical energy at which the two states meet, with the carrier at its band's edge. Tunnelling or a crossing off the line can make a real activation energy far lower, and a repulsive centre's field adds to it. Marcus's is (released − λ)²/4λ, for the mean relaxation energy λ, where the two are within twofold. A capture is inverted if it releases more than the final charge's relaxation energy. Light's energies are vertical ones, between the level and that band's edge. They're given where they lie in the gap and both charges keep the carrier on the defect, and don't show that it glows. A width is at half height, for a Gaussian. It takes one vibration along the line for all those in the cell, and so is narrower than they would give wherever soft and stiff ones both take part. A cross-section is for direct capture by many phonons alone, into one final structure, and is the coefficient over √(3kT/m), with the density-of-states mass. It leaves out capture through excited or hydrogen-like states, other vibrations, Auger capture and light, so a real one can be far larger. The carrier is taken to be in its band, though many oxides trap holes by themselves. A host's atom between the sites, with an empty site beside it, has sometimes just swung aside by about 1 Å, with its bonds whole. A small v is a vacancy.", "notes_with_values_in_HSE06_unless_they_name_another_method": ["In this host HSE06 traps a hole with no defect, about 0.13 eV from its band's edge. So a defect binds one only by as much as its level is deeper than that.", "Some of these results are doubtful; see the notes after them."], "band_gap_eV": {"HSE06": 5.66, "DD-r²SCAN": 6.82, "HISS": 6.42, "r²SCAN": 4.67}, "level_above_valence_band_eV": {"HSE06": 4.2, "DD-r²SCAN": 4.94, "HISS": 4.82, "r²SCAN": 3.51}, "distance_between_the_minima_u½Å": {"HSE06": 3.35, "DD-r²SCAN": 3.28, "HISS": 3.34, "r²SCAN": 3.27}, "longest_move_of_an_atom_Å": {"HSE06": 0.25, "DD-r²SCAN": 0.24, "HISS": 0.25, "r²SCAN": 0.24}, "part_of_each_relaxation_energy_from_ions_beyond_the_cell_eV": 0.29, "states": [{"charge": -1, "net_spin_μB": 1, "structure_in_HSE06": "One Sb lies 0.53 Å from a 6-fold site of Y, with 4 O at 2.07 to 2.59 Å.", "relaxation_energy_eV": {"HSE06": 1.06, "DD-r²SCAN": 1.09, "HISS": 1.12, "r²SCAN": 1.01}, "phonon_energy_meV": {"HSE06": 24, "DD-r²SCAN": 25, "HISS": 25, "r²SCAN": 24}, "Huang_Rhys_factor": {"HSE06": 36.0, "DD-r²SCAN": 36.0, "HISS": 37.0, "r²SCAN": 34.0}}, {"charge": -2, "net_spin_μB": 0, "structure_in_HSE06": "One Sb lies 0.78 Å from a 6-fold site of Y, with 3 O at 2.10 to 2.55 Å.", "relaxation_energy_eV": {"HSE06": 1.19, "DD-r²SCAN": 1.2, "HISS": 1.24, "r²SCAN": 1.12}, "phonon_energy_meV": {"HSE06": 27, "DD-r²SCAN": 28, "HISS": 28, "r²SCAN": 26}, "Huang_Rhys_factor": {"HSE06": 37.0, "DD-r²SCAN": 37.0, "HISS": 38.0, "r²SCAN": 35.0}}], "electron_capture": {"reaction": "Sb_Y(-1) + e⁻ → Sb_Y(-2)", "centre": "repulsive", "energy_released_eV": {"HSE06": 1.45, "DD-r²SCAN": 1.87, "HISS": 1.6, "r²SCAN": 1.16}, "barrier_on_the_curves_eV": {"HSE06": 0.01, "DD-r²SCAN": 0.09, "HISS": 0.03, "r²SCAN": 0.0}, "Marcus's_barrier_eV": {"HSE06": 0.02, "DD-r²SCAN": 0.12, "HISS": 0.04, "r²SCAN": 0.0}, "emitted_light_eV": {"HSE06": 0.27, "DD-r²SCAN": 0.67, "HISS": 0.36}, "its_width_at_0_K_eV": {"DD-r²SCAN": 0.5}, "absorbed_light_that_frees_the_carrier_eV": {"HSE06": 2.52, "DD-r²SCAN": 2.96, "HISS": 2.71, "r²SCAN": 2.17}, "direct_multiphonon_cross_section_at_300_K_cm²": {"HSE06": 1.6e-17, "DD-r²SCAN": 2e-18, "HISS": 1.2e-17, "r²SCAN": 2.2e-17}, "its_range_among_the_hybrids_in_decades": 0.9, "in_HSE06": {"coupling_eV_per_u½Å": 0.0079, "coupling_taken_at": "Sb_Y(-2)", "Sommerfeld_factor_at_300_K": 0.015, "coefficient_at_300_K_cm³_per_s": 2.6e-10, "cross_section_cm²": {"150 K": 4.5e-18, "450 K": 2.7e-17}, "its_activation_energy_near_300_K_eV": 0.04}}, "hole_capture": {"reaction": "Sb_Y(-2) + h⁺ → Sb_Y(-1)", "centre": "attractive", "energy_released_eV": {"HSE06": 4.2, "DD-r²SCAN": 4.94, "HISS": 4.82, "r²SCAN": 3.51}, "barrier_rests_on_an_extended_curve_in": "HSE06 and DD-r²SCAN", "barrier_on_the_curves_eV": {"HSE06": "over 2.5", "DD-r²SCAN": "over 2.5", "HISS": "over 2.5", "r²SCAN": "not found, as too few points count"}, "Marcus's_barrier_eV": {"HSE06": 2.11, "DD-r²SCAN": "over 2.5", "HISS": "over 2.5", "r²SCAN": 1.41}, "emitted_light_eV": {"HSE06": 3.14, "DD-r²SCAN": 3.86, "HISS": 3.71, "r²SCAN": 2.5}, "its_width_at_0_K_eV": {"HSE06": 0.46, "DD-r²SCAN": 0.47, "HISS": 0.47, "r²SCAN": 0.45}, "absorbed_light_that_frees_the_carrier_eV": {"HSE06": 5.39, "DD-r²SCAN": 6.15, "HISS": 6.06, "r²SCAN": 4.63}, "doubts_on_the_cross_section": "In HSE06 the capture releases over three times its relaxation energy, where one vibration gives far too little, and other routes usually take over. An attractive centre often captures much faster through its hydrogen-like states.", "direct_multiphonon_cross_section_at_300_K_cm²": {"HSE06": "under 1e-24", "DD-r²SCAN": "under 1e-24", "HISS": "under 1e-24"}, "in_HSE06": {"coupling_eV_per_u½Å": 0.0061, "coupling_taken_at": "Sb_Y(-1)", "Sommerfeld_factor_at_300_K": 40.0}}, "agreement_between_methods": {"the_level_lies": {"in the gap's upper half": "HSE06, DD-r²SCAN, HISS and r²SCAN"}, "the_lower_barrier_on_the_curves_is": {"the electron's": "HSE06, DD-r²SCAN and HISS"}, "the_electron's_capture_is": {"inverted": "HSE06, DD-r²SCAN, HISS and r²SCAN"}, "the_hole's_capture_is": {"inverted": "HSE06, DD-r²SCAN, HISS and r²SCAN"}, "range_of_λ_among_the_hybrids_as_percent_of_its_mean": 5}, "atoms_in_HSE06": {"orbital_that_takes_the_carrier": "By Löwdin's projections at x = 0.5 and one k-point, which can make like atoms differ, it has 57% on Sb1 (mostly p), 6% on Y5 (mostly d), 6% on Y2 (mostly d) and 6% on Y4 (mostly d), and 1% on the half of the atoms that is furthest from the defect.", "bonds_and_near_distances_that_change_most_Å_from_-1_to_-2": ["Y5–O7 2.303 → 2.376", "Y2–O8 2.258 → 2.319", "O1–Y6 2.243 → 2.200", "Y1–O1 2.366 → 2.323", "Y4–O6 2.303 → 2.344", "O2–Y3 2.388 → 2.348"], "columns": "atom | place at x = 0, in Å from the defect's middle | move to x = 1, in Å | moments at x = 0 and 1, in μB | Bader charges likewise", "nearest_atoms": ["Sb1 | 0.00 0.00 0.00 | 0.15 0.15 0.14 | 0.51 0.00 | 1.33 0.73", "O1 | 1.31 0.70 -1.45 | 0.01 0.02 -0.07 | 0.06 0.00 | -1.44 -1.44", "O2 | 1.29 -1.38 0.95 | 0.00 -0.06 0.04 | 0.04 0.00 | -1.44 -1.44", "O3 | -1.45 1.22 1.69 | -0.05 0.02 0.05 | 0.05 0.00 | -1.45 -1.45", "O4 | -1.64 1.32 -1.51 | -0.08 0.10 -0.09 | 0.01 0.00 | -1.46 -1.47", "O5 | -1.73 -1.93 1.20 | -0.08 -0.12 0.07 | 0.03 0.00 | -1.46 -1.47", "Y1 | -0.04 2.01 -2.88 | -0.01 0.00 0.00 | 0.01 0.00 | 2.23 2.23", "Y2 | 2.63 2.36 -0.53 | -0.05 -0.04 0.03 | 0.05 0.00 | 2.22 2.20", "Y3 | -0.07 -2.63 2.46 | -0.01 -0.01 0.00 | 0.01 0.00 | 2.23 2.23", "Y4 | 2.63 -0.29 2.47 | -0.05 0.05 -0.05 | 0.04 0.00 | 2.23 2.20", "Y5 | -0.03 2.69 2.44 | 0.04 -0.04 -0.05 | 0.06 0.00 | 2.22 2.20", "Y6 | 2.66 -0.33 -2.91 | -0.01 0.00 -0.01 | 0.01 0.00 | 2.24 2.24", "O6 | 4.12 -1.69 1.40 | 0.00 0.01 -0.01 | 0.00 0.00 | -1.49 -1.49", "O7 | -1.65 3.53 3.85 | 0.00 0.00 0.00 | 0.00 0.00 | -1.49 -1.49", "O8 | 4.00 3.95 -1.36 | -0.01 -0.01 -0.01 | 0.00 0.00 | -1.49 -1.50"]}, "curves_in_HSE06": {"columns": "x | Q in u½Å | the cell's energy in eV above its own minimum, of Sb_Y(-1) | of Sb_Y(-2). Brackets mark a point that the curve leaves out, as one charge's electrons are changing their state there or before it, and a dash one that wasn't obtained.", "points": ["-1.81 | -6.06 | 2.417 | –", "-1.32 | -4.41 | 1.393 | (3.671)", "-0.86 | -2.90 | 0.603 | (2.802)", "-0.42 | -1.42 | 0.143 | 1.746", "0.00 | 0.00 | 0.000 | 0.893", "0.25 | 0.84 | 0.049 | 0.511", "0.50 | 1.68 | 0.195 | 0.231", "0.75 | 2.52 | 0.437 | 0.059", "1.00 | 3.35 | 0.771 | 0.000", "1.39 | 4.65 | 1.471 | 0.147", "1.78 | 5.97 | 2.412 | 0.609", "2.17 | 7.29 | 3.605 | 1.408", "2.58 | 8.66 | (5.132) | 2.608"]}, "host_crystal": {"primitive_cell_Å": ["5.3045 5.3045 5.3045", "5.3045 -5.3045 -5.3045", "-5.3045 5.3045 -5.3045"], "supercell_matrix": [[-1, 1, 0], [0, -1, 1], [1, 2, 1]], "nearest_image_Å": 15, "means_over_directions_in_r²SCAN": {"optical_permittivity": 3.75, "static_permittivity": 12.8, "mean_longitudinal_optical_phonon_meV": 74}, "masses_of_one_band_and_valley_in_HSE06": {"electron": {"density_of_states": 0.52, "harmonic_mean": 0.52}, "hole": {"density_of_states": 2.9, "harmonic_mean": 2.5}}}, "notes_on_the_results": {"notes_with_values_in_HSE06_unless_they_name_another_method": ["Sb_Y(-1) is never the lowest charge (a negative U), by at least 0.26 eV: 0 and -2 are equal at 4.47 eV from the valence band's edge, though their lowest states and its own aren't all on one kind of site."]}, "run_times": ["HSE06 relaxation and search for lower electronic states in our DFT code, 3 runs (160 atoms): 30 to 39 s each on one H100.", "HSE06 in our DFT code: both charges' relaxations, the points of both curves, and the searches for lower electronic states (160 atoms): 299 s on one H100.", "HSE06 relaxation of the perfect supercell, and band edges in the primitive cell, in our DFT code (160 atoms): 20 s on one H200.", "HSE06 electron–phonon couplings with the band edges in our DFT code (160 atoms): 299 s on one H100.", "DD-r²SCAN in our DFT code: both charges' relaxations, the points of both curves, and the searches for lower electronic states (160 atoms): 355 s on one H100.", "DD-r²SCAN relaxation of the perfect supercell, and band edges in the primitive cell, in our DFT code (160 atoms): 20 s on one H200.", "HISS in our DFT code: both charges' relaxations, the points of both curves, and the searches for lower electronic states (160 atoms): 284 s on one H100.", "HISS relaxation of the perfect supercell, and band edges in the primitive cell, in our DFT code (160 atoms): 37 s on one H200.", "r²SCAN in our DFT code: both charges' relaxations, the points of both curves, and the searches for lower electronic states (160 atoms): 2,561 s on 32 vCPUs (Intel Xeon Platinum 8259CL).", "r²SCAN relaxation of the perfect supercell, and band edges in the primitive cell, in our DFT code (160 atoms): 18 s on 32 vCPUs (AMD EPYC)."]}